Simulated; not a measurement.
{"series": "Permittivity and gap: rutile TiO₂ with n times 1 Sn for Ti, with its cations in a quasi-random order, stress-free", "what_changes": "the share", "about": "These values are gathered from the members' own records, and the series may have further members that aren't given here. A pair of members is compared in the methods that have both. The methods disagree on it if two put it in opposite orders, each by more than any stated margin, and it's otherwise too close to tell if one is within that margin. Signs are counted likewise. A percentage is null where the mean size is within the margin. Agreement between methods doesn't show that they're right.", "quantities": [{"quantity": "1000 over the mean static permittivity", "methods_and_checks": [{"for": ["n = 0"], "about": "DFT in VASP at 0 K, in small ordered cells, from structures that the learned potential PET-MAD proposed. Each functional has its own relaxations. A ferroelectric cell's permittivity is that of one frozen domain. So a dopant or strain that makes it more polar can lower it here, and yet raise it at room temperature, by bringing the Curie point nearer. No such permittivity has a check against measurements. Of the checks against measurements that bear on such cells, r²SCAN+rVV10 passed 1 and missed 2, as the members' records say. Undoped rutile TiO₂ is much too soft here. Its permittivity in r²SCAN+rVV10 is about 270 along a and 440 along c, against a measured 90 and 167 at room temperature, and 115 and 251 at 4 K (Samara and Peercy). So it probably turns polar too readily with strain or dopants. In PBEsol even the stress-free crystal distorts, by its vibration at (½, ½, ¼), which the real one doesn't."}, {"for": ["n = 1 in 16 formula units, Ti₁₅SnO₃₂", "n = 1 in 8 formula units, Ti₇SnO₁₆", "n = 2 in 8 formula units, Ti₆Sn₂O₁₆", "n = 3 in 8 formula units, Ti₅Sn₃O₁₆", "n = 4 in 8 formula units, Ti₄Sn₄O₁₆", "n = 5 in 8 formula units, Ti₃Sn₅O₁₆", "n = 6 in 8 formula units, Ti₂Sn₆O₁₆", "n = 7 in 8 formula units, TiSn₇O₁₆"], "about": "DFT in VASP at 0 K, in small ordered cells, from structures that the learned potential PET-MAD proposed. Each functional has its own relaxations. A ferroelectric cell's permittivity is that of one frozen domain. So a dopant or strain that makes it more polar can lower it here, and yet raise it at room temperature, by bringing the Curie point nearer. No such permittivity has a check against measurements. Of the checks against measurements that bear on such cells, r²SCAN+rVV10 passed 1 and missed 3, as the members' records say. It missed the check of changes with doping and alloying. A doped cell is one arrangement in one shape of cell, either of which can decide the sign of a change. Undoped rutile TiO₂ is much too soft here. Its permittivity in r²SCAN+rVV10 is about 270 along a and 440 along c, against a measured 90 and 167 at room temperature, and 115 and 251 at 4 K (Samara and Peercy). So it probably turns polar too readily with strain or dopants. In PBEsol even the stress-free crystal distorts, by its vibration at (½, ½, ¼), which the real one doesn't."}], "members": [{"member": "n = 0", "note": "Its own record lists a doubt."}, {"member": "n = 1 in 16 formula units, Ti₁₅SnO₃₂", "note": "By formal charges, its ions' shifts give a polarisation in µC/cm² of 0 in r²SCAN+rVV10, 4.7 in PBEsol and 0 in the LDA. Its own record lists a doubt."}, {"member": "n = 1 in 8 formula units, Ti₇SnO₁₆"}, {"member": "n = 2 in 8 formula units, Ti₆Sn₂O₁₆", "note": "As the cell repeats, its added Sn atoms form endless rows of sites under 4.7 Å apart. By formal charges, its ions' shifts give a polarisation in µC/cm² of 6.9 in r²SCAN+rVV10, 9.6 in PBEsol and 4.6 in the LDA. Its own record lists a doubt."}, {"member": "n = 3 in 8 formula units, Ti₅Sn₃O₁₆", "note": "As the cell repeats, its added Sn atoms form endless rows of sites under 4.7 Å apart. By formal charges, its ions' shifts give a polarisation in µC/cm² of 9.2 in r²SCAN+rVV10, 10.6 in PBEsol and 7.5 in the LDA. Its own record lists a doubt."}, {"member": "n = 4 in 8 formula units, Ti₄Sn₄O₁₆", "note": "As the cell repeats, its added Sn atoms form an endless network of sites under 4.7 Å apart. By formal charges, its ions' shifts give a polarisation in µC/cm² of 6.1 in r²SCAN+rVV10, 7.5 in PBEsol and 5 in the LDA. Its own record lists a doubt."}, {"member": "n = 5 in 8 formula units, Ti₃Sn₅O₁₆", "note": "As the cell repeats, its remaining Ti atoms form endless rows of sites under 4.7 Å apart. By formal charges, its ions' shifts give a polarisation in µC/cm² of 5.9 in r²SCAN+rVV10, 7.7 in PBEsol and 4.4 in the LDA. Its own record lists a doubt."}, {"member": "n = 6 in 8 formula units, Ti₂Sn₆O₁₆", "note": "As the cell repeats, its remaining Ti atoms form endless rows of sites under 4.7 Å apart. By formal charges, its ions' shifts give a polarisation in µC/cm² of 2.6 in r²SCAN+rVV10, 4.9 in PBEsol and 0.7 in the LDA. Its own record lists a doubt."}, {"member": "n = 7 in 8 formula units, TiSn₇O₁₆"}], "agreement": {"margin": 0.6, "all methods": {"on_each_member's_sign": {"agree": 9, "disagree": 0}, "on_each_pair's_order": {"agree": 30, "disagree": 3, "too_close_to_tell": 3}}}}, {"quantity": "the permittivity between fields of ±1 MV/cm along the most polarisable axis", "methods_and_checks": [{"for": ["n = 0"], "about": "DFT in VASP at 0 K, in small ordered cells, from structures that the learned potential PET-MAD proposed. Each functional has its own relaxations. Of the checks against measurements that bear on such cells, r²SCAN+rVV10 passed none and missed 1, as the members' records say."}, {"for": ["n = 1 in 16 formula units, Ti₁₅SnO₃₂", "n = 1 in 8 formula units, Ti₇SnO₁₆", "n = 2 in 8 formula units, Ti₆Sn₂O₁₆", "n = 3 in 8 formula units, Ti₅Sn₃O₁₆", "n = 4 in 8 formula units, Ti₄Sn₄O₁₆", "n = 5 in 8 formula units, Ti₃Sn₅O₁₆", "n = 6 in 8 formula units, Ti₂Sn₆O₁₆", "n = 7 in 8 formula units, TiSn₇O₁₆"], "about": "DFT in VASP at 0 K, in small ordered cells, from structures that the learned potential PET-MAD proposed. Each functional has its own relaxations. Of the checks against measurements that bear on such cells, r²SCAN+rVV10 passed none and missed 1, as the members' records say. A doped cell is one arrangement in one shape of cell, either of which can decide the sign of a change."}], "members": [{"member": "n = 0", "note": "Its own record lists a doubt."}, {"member": "n = 1 in 16 formula units, Ti₁₅SnO₃₂", "note": "Its own record lists a doubt."}, {"member": "n = 1 in 8 formula units, Ti₇SnO₁₆"}, {"member": "n = 2 in 8 formula units, Ti₆Sn₂O₁₆", "note": "As the cell repeats, its added Sn atoms form endless rows of sites under 4.7 Å apart. The field switches it in every functional. Its own record lists a doubt."}, {"member": "n = 3 in 8 formula units, Ti₅Sn₃O₁₆", "note": "As the cell repeats, its added Sn atoms form endless rows of sites under 4.7 Å apart. The field switches it in the LDA. Its own record lists a doubt."}, {"member": "n = 4 in 8 formula units, Ti₄Sn₄O₁₆", "note": "As the cell repeats, its added Sn atoms form an endless network of sites under 4.7 Å apart. Its own record lists a doubt."}, {"member": "n = 5 in 8 formula units, Ti₃Sn₅O₁₆", "note": "As the cell repeats, its remaining Ti atoms form endless rows of sites under 4.7 Å apart. The field switches it in r²SCAN+rVV10 and the LDA. Its own record lists a doubt."}, {"member": "n = 6 in 8 formula units, Ti₂Sn₆O₁₆", "note": "As the cell repeats, its remaining Ti atoms form endless rows of sites under 4.7 Å apart. The field switches it in r²SCAN+rVV10 and PBEsol. Its own record lists a doubt."}, {"member": "n = 7 in 8 formula units, TiSn₇O₁₆"}], "agreement": {"margin": 8.2, "all methods": {"on_each_member's_sign": {"agree": 9, "disagree": 0}, "on_each_pair's_order": {"agree": 31, "disagree": 4, "too_close_to_tell": 1}}}}, {"quantity": "the gap, in eV", "methods_and_checks": [{"for": ["n = 0"], "about": "DFT in VASP at 0 K, in small ordered cells, from structures that the learned potential PET-MAD proposed. Each functional has its own relaxations, but for the hybrids and any G₀W₀, which are on the r²SCAN+rVV10 structures. Of the checks against measurements that bear on such cells, HSE06 passed 1 and missed none, as the members' records say."}, {"for": ["n = 1 in 16 formula units, Ti₁₅SnO₃₂", "n = 1 in 8 formula units, Ti₇SnO₁₆", "n = 2 in 8 formula units, Ti₆Sn₂O₁₆", "n = 3 in 8 formula units, Ti₅Sn₃O₁₆", "n = 4 in 8 formula units, Ti₄Sn₄O₁₆", "n = 5 in 8 formula units, Ti₃Sn₅O₁₆", "n = 6 in 8 formula units, Ti₂Sn₆O₁₆", "n = 7 in 8 formula units, TiSn₇O₁₆"], "about": "DFT in VASP at 0 K, in small ordered cells, from structures that the learned potential PET-MAD proposed. Each functional has its own relaxations, but for the hybrids and any G₀W₀, which are on the r²SCAN+rVV10 structures. Of the checks against measurements that bear on such cells, HSE06 passed 1 and missed none, as the members' records say. A doped cell is one arrangement in one shape of cell, either of which can decide the sign of a change."}], "members": [{"member": "n = 0", "note": "Its own record lists a doubt.", "HSE06": 3.4, "dielectric-dependent hybrid": 3.0, "G₀W₀": 3.56}, {"member": "n = 1 in 16 formula units, Ti₁₅SnO₃₂", "note": "Its own record lists a doubt.", "HSE06": 3.4, "dielectric-dependent hybrid": 3.05}, {"member": "n = 1 in 8 formula units, Ti₇SnO₁₆", "HSE06": 3.53, "dielectric-dependent hybrid": 3.21}, {"member": "n = 2 in 8 formula units, Ti₆Sn₂O₁₆", "note": "As the cell repeats, its added Sn atoms form endless rows of sites under 4.7 Å apart. Its own record lists a doubt.", "HSE06": 3.52, "dielectric-dependent hybrid": 3.29}, {"member": "n = 3 in 8 formula units, Ti₅Sn₃O₁₆", "note": "As the cell repeats, its added Sn atoms form endless rows of sites under 4.7 Å apart. Its own record lists a doubt.", "HSE06": 3.57, "dielectric-dependent hybrid": 3.44}, {"member": "n = 4 in 8 formula units, Ti₄Sn₄O₁₆", "note": "As the cell repeats, its added Sn atoms form an endless network of sites under 4.7 Å apart. Its own record lists a doubt.", "HSE06": 3.58, "dielectric-dependent hybrid": 3.55}, {"member": "n = 5 in 8 formula units, Ti₃Sn₅O₁₆", "note": "As the cell repeats, its remaining Ti atoms form endless rows of sites under 4.7 Å apart. Its own record lists a doubt.", "HSE06": 3.7, "dielectric-dependent hybrid": 3.78}, {"member": "n = 6 in 8 formula units, Ti₂Sn₆O₁₆", "note": "As the cell repeats, its remaining Ti atoms form endless rows of sites under 4.7 Å apart. Its own record lists a doubt.", "HSE06": 3.78, "dielectric-dependent hybrid": 3.95}, {"member": "n = 7 in 8 formula units, TiSn₇O₁₆", "HSE06": 3.46, "dielectric-dependent hybrid": 3.74}], "agreement": {"margin": 0.02, "all methods": {"on_each_member's_sign": {"agree": 9, "disagree": 0}, "on_each_pair's_order": {"agree": 12, "disagree": 14, "too_close_to_tell": 10}}}}]}